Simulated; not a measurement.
{"property": "the formation energy and dipole of a step, from a vicinal face", "crystal": "TiN, in the rock salt structure", "terrace": "Ti-ended (111)", "step": "the A step (close-packed, with a square microfacet)", "vicinal_face": "(223)", "PBEsol_sizes_ang": {"terraces' width": 12.03, "step's period": 2.98, "step's height": 2.43}, "series": ["The A step (close-packed, with a square microfacet) on Ti-ended TiN(111), by the terraces' width", "The A step (close-packed, with a square microfacet) between metal-ended (111) terraces, on the (223) faces of rock salt crystals, by the crystal"], "method": "Plane-wave PAW DFT in VASP 6.6.1, in r²SCAN+rVV10, PBEsol, RPBE and LDA, with the datasets N and Ti_pv (made for PBE), a cutoff of 500 eV and 0.3 eV of first-order Methfessel–Paxton smearing, from which the energies are extrapolated to none. In rVV10, b is 11.95. PBEsol relaxed the atoms, keeping their symmetry, until no force passed 0.005 eV/Å, with rough real-space projectors and 20 k-points in the whole zone. Each method's energy is a single point on that structure, stretched to the method's own bulk lattice, on 110 k-points in PBEsol and as dense a mesh in the others. Each slab's energy includes a small correction for the truncation of its Ewald sum. The runs have no spin. There is no spin–orbit, zero-point or thermal term. No reconstruction was tried, though some real faces and edges have one.", "definitions": "A vicinal face is a regular staircase of terraces and steps, each one layer high. The step's energy is the face's energy less that of its terraces, for each period or length of step, so it includes the steps' interaction at this spacing. The terraces' part is read from a straight line through the energies of relaxed flat slabs of 3 to 11 layers, whose single points have 1369 k-points, at as many Ti atoms for the area projected on the terrace. That fit, and the mean that gives the terrace's work function, weight the thicker slabs more. The edge can end at different rows of atoms, and 2 such endings are given, from the lowest in PBEsol up. Each is the one that lacks fewest neighbours for its composition, of those in which each of the layer's planes ends in a whole row. Compositions that are off by 1.5 atoms or more in each period weren't tried, nor edges with a singly bonded atom. No edge with partly filled rows or swapped atoms was tried. An edge with more or less N has an energy that depends on the chemical potentials. It's given midway between the limits that the pure elements set at 0 K (with N as N₂ gas), and at each limit, though other compounds may narrow that range. This terrace's planes have each element in turn, and a layer is one of each. Its surface energy is given at the midway potentials too, where its other ending may be the lower. The dipole is the fall in the work function from the flat terrace's, times the face's area for each period of step and the vacuum's permittivity, and is positive with its positive end outward. Each slab was cut from the bulk crystal with a centre of inversion, so that its two faces are alike, and no atom is held. Lengths are in Å, and atoms are listed from the outermost in. Neighbours are those within 2.53 Å as cut. An atom's move and the mean change in its distances to them are from the slab as cut. Its d centre is the mean energy of its filled d states, relative to the Fermi level.", "known_errors": "This method missed our check against 13 measured step energies, some of which are free energies at high temperature. r²SCAN+rVV10's median error was 17% (PBEsol 11%, LDA 14%, RPBE 41%), within our mark of 20%, but only 61% of clearly different pairs came in the right order, where we asked for 80%. Its eight values on Cu, Ag, Pt and Pb were all within 20%, and two on TiN(100) within 31%. On Nb(110) it was five times the measured value, whose surface probably held oxygen. Its dipoles were 28% under the measured one on Cu(111), and 76% under on Pt(111). In PBEsol tests, steps' energies on Cu(111), Cu(100), Ru(0001), Mo(110) and Ir(111) stayed within ±1.5% in slabs 16 to 24 Å thick. Al's were up to 17% higher at 18 Å than at 24 Å with a denser k-mesh and wider smearing, and their dipoles were up to 3.5 times as large, or of the other sign. From 24 to 36 Å, four of Al's then stayed within ±3%, though their dipoles still moved by 10 to 28%. One on Ir(110) varied by ±9% from 18 to 30 Å, one on Pb(100) by ±10% from 18 to 24 Å, and one on Pb(111) by ±13% from 18 to 36 Å. On wide terraces of Cu and Ag, a k-mesh 1.7 times as dense each way moved them by 1 to 3%. Relaxing in each method moved those on Cu, Ru, Mo and TiN(100) by at most 0.5%. None of 13 steps found a lower structure when shaken in a cell twice as long.", "endings": [{"ending": "the first, in which the atom with fewest neighbours is N, with 3, and each period has 1.3 more N atoms than the crystal and its terraces would have", "step_energy_meV_per_period": {"r²SCAN+rVV10": -995, "PBEsol": -619, "RPBE": -697, "LDA": -647}, "step_energy_meV_per_ang": {"r²SCAN+rVV10": -332.3, "PBEsol": -208.0, "RPBE": -230.1, "LDA": -218.8}, "step_energy_at_the_Ti-rich_limit_meV_per_period": {"r²SCAN+rVV10": 1732, "PBEsol": 1972, "RPBE": 1349, "LDA": 2257}, "step_energy_at_the_N-rich_limit_meV_per_period": {"r²SCAN+rVV10": -3722, "PBEsol": -3211, "RPBE": -2742, "LDA": -3551}, "changes_in_PBEsol's_energy_per_period_in_numerical_checks": {"a slab about 13 Å thick in place of 18": "-2 meV (0%)", "a k-mesh about 1.25 times as coarse each way": "+1 meV (0%)", "the two flat slabs of the nearest thicknesses in place of the line through all": "+7 meV (1%)"}, "trial_with_spin": "In r²SCAN+rVV10, on the relaxation's k-mesh and begun with 1 μB on each transition-metal atom, the thinner slab kept up to 0.61 μB on an atom, and changed in energy by -94 meV for each period of step, with its terrace and all that lies beneath.", "vicinal_face's_surface_energy_J_per_m2": {"r²SCAN+rVV10": 3.802, "PBEsol": 3.532, "RPBE": 2.786, "LDA": 3.872}, "vicinal_face's_work_function_eV": {"r²SCAN+rVV10": 4.47, "PBEsol": 4.35, "RPBE": 4.17, "LDA": 4.53}, "step_dipole_debye_per_period": {"LDA": 0.289}, "change_in_PBEsol's_dipole_on_the_thinner_slab": "+0.001 debye (0%)", "in_PBEsol": {"missing_neighbours_per_period_beyond_the_terraces'": 0.0, "fall_in_the_step's_energy_by_relaxation_meV_per_period": 961, "slab": {"face": "(223)", "atoms": {"Ti": 36, "N": 34}, "thickness_in_the_terrace's_layers": 6.7, "cell_ang": [[2.978, 0.0, 0.0], [0.0, 12.277, 0.0], [0.0, 0.0, 29.9]], "upper_face's_atoms_that_lack_neighbours": ["Ti at 0.74 7.39 23.72; 3 neighbours; moved by +0.00 -0.01 -0.17; bonds -5.8%; d centre -2.77 eV", "Ti at 2.23 4.89 23.26; 3 neighbours; moved by +0.00 +0.02 -0.12; bonds -3.7%; d centre -2.46 eV", "N at 0.74 11.07 23.20; 3 neighbours; moved by +0.00 +0.06 -0.17; bonds -9.0%", "N at 2.23 8.42 22.92; 5 neighbours; moved by +0.00 -0.06 +0.05; bonds -2.0%", "Ti at 0.74 2.35 22.73; 3 neighbours; moved by +0.00 +0.01 -0.14; bonds -4.8%; d centre -2.63 eV", "Ti at 2.23 11.95 22.42; 5 neighbours; moved by +0.00 -0.15 +0.07; bonds -2.4%; d centre -3.36 eV"]}}}, {"ending": "the second, in which the atom with fewest neighbours is Ti, with 3, and each period has 0.33 more N atoms than the crystal and its terraces would have", "step_energy_meV_per_period": {"r²SCAN+rVV10": -429, "PBEsol": -393, "RPBE": -428, "LDA": -401}, "step_energy_meV_per_ang": {"r²SCAN+rVV10": -143.4, "PBEsol": -131.9, "RPBE": -141.5, "LDA": -135.5}, "step_energy_at_the_Ti-rich_limit_meV_per_period": {"r²SCAN+rVV10": 252, "PBEsol": 255, "RPBE": 83, "LDA": 325}, "step_energy_at_the_N-rich_limit_meV_per_period": {"r²SCAN+rVV10": -1111, "PBEsol": -1040, "RPBE": -940, "LDA": -1127}, "changes_in_PBEsol's_energy_per_period_in_numerical_checks": {"a slab about 13 Å thick in place of 18": "+5 meV (1%)", "a k-mesh about 1.25 times as coarse each way": "+1 meV (0%)", "the two flat slabs of the nearest thicknesses in place of the line through all": "+20 meV (5%)"}, "trial_with_spin": "In r²SCAN+rVV10, on the relaxation's k-mesh and begun with 1 μB on each transition-metal atom, the thinner slab kept up to 0.59 μB on an atom, and changed in energy by -138 meV for each period of step, with its terrace and all that lies beneath.", "vicinal_face's_surface_energy_J_per_m2": {"r²SCAN+rVV10": 4.047, "PBEsol": 3.632, "RPBE": 2.9, "LDA": 3.981}, "vicinal_face's_work_function_eV": {"r²SCAN+rVV10": 4.37, "PBEsol": 4.23, "RPBE": 4.05, "LDA": 4.39}, "step_dipole_debye_per_period": {"LDA": 0.422}, "change_in_PBEsol's_dipole_on_the_thinner_slab": "+0.002 debye (0%)", "in_PBEsol": {"missing_neighbours_per_period_beyond_the_terraces'": 0.0, "fall_in_the_step's_energy_by_relaxation_meV_per_period": 226, "slab": {"face": "(223)", "atoms": {"Ti": 37, "N": 33}, "thickness_in_the_terrace's_layers": 6.9, "cell_ang": [[2.978, 0.0, 0.0], [0.0, 12.277, 0.0], [0.0, 0.0, 30.4]], "upper_face's_atoms_that_lack_neighbours": ["Ti at 0.00 8.70 24.21; 3 neighbours; moved by +0.00 +0.04 -0.18; bonds -5.4%; d centre -2.71 eV", "Ti at 1.49 6.16 23.79; 3 neighbours; moved by +0.00 +0.03 -0.09; bonds -3.4%; d centre -2.46 eV", "N at 1.49 9.77 23.44; 5 neighbours; moved by +0.00 +0.02 +0.07; bonds -1.5%", "Ti at 0.00 3.63 23.27; 3 neighbours; moved by +0.00 +0.02 -0.10; bonds -3.7%; d centre -2.47 eV", "Ti at 1.49 1.10 22.76; 3 neighbours; moved by +0.00 +0.01 -0.10; bonds -4.2%; d centre -2.58 eV", "Ti at 0.00 10.74 22.33; 5 neighbours; moved by +0.00 -0.09 -0.02; bonds -0.5%; d centre -3.17 eV"]}}}], "terrace's_surface_energy_J_per_m2": {"r²SCAN+rVV10": 4.318, "PBEsol": 3.881, "RPBE": 3.144, "LDA": 4.244}, "terrace's_work_function_eV": {"r²SCAN+rVV10": 4.88, "PBEsol": 4.7, "RPBE": 4.51, "LDA": 4.83}, "crystal's_formation_energy_eV_per_formula_unit": {"r²SCAN+rVV10": -4.09, "PBEsol": -3.89, "RPBE": -3.07, "LDA": -4.36}, "bulk_lattices_ang": {"r²SCAN+rVV10": {"a": 4.235}, "PBEsol": {"a": 4.211}, "RPBE": {"a": 4.28}, "LDA": {"a": 4.181}}, "doubts": ["Some of these results are doubtful; see the notes after them."], "notes_on_the_results": {"doubts": ["Of the first ending: The single points leave forces of up to 0.41 eV/Å in r²SCAN+rVV10, so relaxing further in that method would change the energy more than usual. In r²SCAN+rVV10, spin lowers the thinner slab by 94 meV for each period of step, so that method's values, which are without spin, aren't of its lowest state. The other methods weren't tried with spin.", "Of the second ending: In r²SCAN+rVV10, spin lowers the thinner slab by 138 meV for each period of step, so that method's values, which are without spin, aren't of its lowest state. The other methods weren't tried with spin.", "The energy is negative in r²SCAN+rVV10, PBEsol, RPBE and LDA, by which the unreconstructed terrace may be unstable against forming steps."]}, "run_times": ["r²SCAN+rVV10 fit of a bulk lattice, in VASP, 2 runs (2 atoms): 189 to 1,588 s each on 16 vCPUs (AMD EPYC).", "PBEsol fit of a bulk lattice, in VASP, 2 runs (2 atoms): 48 to 453 s each on 16 vCPUs (AMD EPYC).", "RPBE fit of a bulk lattice, in VASP, 2 runs (2 atoms): 60 to 341 s each on 16 vCPUs (AMD EPYC).", "LDA fit of a bulk lattice, in VASP, 2 runs (2 atoms): 68 to 409 s each on 16 vCPUs (AMD EPYC).", "PBEsol relaxation of a slab, in VASP, 4 runs (50 to 70 atoms): 909 to 2,896 s each on 32 vCPUs (AMD EPYC).", "r²SCAN+rVV10 single point of a slab, in VASP, 6 runs (50 to 70 atoms): 440 to 10,497 s each on 32 vCPUs (AMD EPYC, Intel Xeon).", "PBEsol relaxation of a slab, in VASP, 9 runs (7 to 23 atoms): 96 to 1,592 s each on 16 vCPUs (AMD EPYC).", "r²SCAN+rVV10 single point of a slab, in VASP, 10 runs (7 to 23 atoms): 206 to 3,051 s each on 16 vCPUs (AMD EPYC, Intel Xeon).", "r²SCAN+rVV10 fit of a bond length, in VASP (2 atoms): 509 s on 16 vCPUs (AMD EPYC).", "PBEsol single point of a slab, in VASP, 6 runs (50 to 70 atoms): 1,524 to 3,954 s each on 32 vCPUs (AMD EPYC).", "PBEsol single point of a slab, in VASP, 11 runs (7 to 23 atoms): 97 to 1,315 s each on 16 vCPUs (AMD EPYC, Intel Xeon).", "PBEsol fit of a bond length, in VASP (2 atoms): 61 s on 16 vCPUs (AMD EPYC).", "RPBE single point of a slab, in VASP, 2 runs (70 atoms): 3,746 to 4,694 s each on 32 vCPUs (AMD EPYC, Intel Xeon).", "RPBE single point of a slab, in VASP, 11 runs (7 to 23 atoms): 135 to 1,173 s each on 16 vCPUs (AMD EPYC).", "RPBE fit of a bond length, in VASP (2 atoms): 78 s on 16 vCPUs (AMD EPYC).", "LDA single point of a slab, in VASP, 2 runs (70 atoms): 3,504 to 3,817 s each on 32 vCPUs (AMD EPYC).", "LDA single point of a slab, in VASP, 12 runs (7 to 23 atoms): 108 to 1,731 s each on 16 vCPUs (AMD EPYC, Intel Xeon).", "LDA fit of a bond length, in VASP (2 atoms): 56 s on 16 vCPUs (AMD EPYC)."]}